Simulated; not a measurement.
{"formula": "Tl2CeP2S7", "space_group": "P2_1/c", "property": "magnetic order and moments", "units": {"net spin moment": "μB per formula unit", "spin moment of Ce": "μB"}, "notes": ["An atom's calculated moment is the spin within a sphere whose radius is about 0.4 of its shortest bond. That isn't what is measured: in an ionic crystal it leaves out part of the ion's spin, a tenth in one test. So no difference from a measured moment is worked out.", "The measured volume is a single paper's, mostly at room temperature, and other papers' can differ from it by 1 or 2%.", "A ground state's magnetic order is among collinear orders.", "A ground state's net spin moment is of the spins alone.", "A ground state's spin moment of Ce is of the spin within an atomic sphere.", "A hybrid's magnetic order is among a few collinear orders from r²SCAN's search.", "The starting structure is a measured one from the Crystallography Open Database, with 48 atoms in the primitive cell.", "Each ground state has the lowest of a few collinear magnetic orders, which needn't be the real crystal's.", "A method without structure_from relaxed the crystal itself. Its time sums all of its runs on this crystal, with any search of magnetic orders. A method with structure_from starts from that ground state, whose runs its time leaves out, and so does one with relaxed_again_from, which then relaxes the crystal by its own method. Runs on elements and free atoms, which many crystals share, are mostly left out too. Machines differ, so like runs' times can differ severalfold. K-points are counted before symmetry."], "notes_on_several_methods": [{"methods": ["LDA", "AM05", "PBEsol", "vdW-DF-cx"], "note": "The ground state's runs didn't search the filling of the open d or f shell, so a state of lower energy, perhaps with a gap, may have been missed."}], "caution": "Some of these results are doubtful; see the notes after them.", "calculated": {"the local density approximation": [{"method": "LDA", "program": "our DFT code", "qualified_as": {"magnetic order": "undecided"}, "values": {"magnetic order": "ferromagnetic", "net spin moment": 1.0, "spin moment of Ce": 0.88}, "volume_above_measured_percent": -7.7, "vCPU_hours": 44, "longest_run": "Our DFT code, LDA relaxation (96 atoms, 48 k-points, spin-polarised, 2 steps): 30 min on 16 vCPUs (AMD EPYC)"}], "GGAs": [{"method": "AM05", "program": "VASP 6.6.1", "qualified_as": {"magnetic order": "undecided"}, "caution": "Some of these results are doubtful; see the notes after them.", "values": {"magnetic order": "ferromagnetic", "net spin moment": 1.0, "spin moment of Ce": 0.92}, "volume_above_measured_percent": 6.8}, {"method": "BLYP", "program": "our DFT code", "qualified_as": {"magnetic order": "undecided"}, "caution": "Some of these results are doubtful; see the notes after them.", "values": {"magnetic order": "ferromagnetic", "net spin moment": 1.0, "spin moment of Ce": 0.99}, "volume_above_measured_percent": 28.9, "vCPU_hours": 106, "longest_run": "Our DFT code, BLYP relaxation (48 atoms, 18 k-points, spin-polarised, 28 steps): 45 min on 32 vCPUs (AMD EPYC)"}, {"method": "PBE", "program": "VASP 6.6.1", "qualified_as": {"magnetic order": "undecided"}, "values": {"magnetic order": "ferromagnetic", "net spin moment": 1.0, "spin moment of Ce": 0.95}, "volume_above_measured_percent": 12.2}, {"method": "PBE", "program": "our DFT code", "qualified_as": {"magnetic order": "undecided"}, "values": {"magnetic order": "ferrimagnetic", "net spin moment": 0.5, "spin moment of Ce": 0.97}, "volume_above_measured_percent": 12.2, "vCPU_hours": 79, "longest_run": "Our DFT code, PBE relaxation (96 atoms, 15 k-points, spin-polarised, 17 steps): 48 min on 16 vCPUs (Intel Xeon)", "notes_on_the_results": {"notes": ["Its ground state is ferrimagnetic by opposed spins, unequal in size or number, on sites that are all alike in the starting structure."]}}, {"method": "PBEsol", "program": "our DFT code", "qualified_as": {"magnetic order": "undecided"}, "values": {"magnetic order": "ferromagnetic", "net spin moment": 1.0, "spin moment of Ce": 0.91}, "volume_above_measured_percent": -1.4, "vCPU_hours": 104, "longest_run": "Our DFT code, PBEsol relaxation (48 atoms, 96 k-points, spin-polarised, 2 steps): 74 min on 16 vCPUs (Intel Xeon)"}, {"method": "PBEsol", "program": "VASP 6.6.1", "qualified_as": {"magnetic order": "undecided", "net spin moment": "in its own antiferromagnetic order"}, "values": {"magnetic order": "antiferromagnetic", "net spin moment": 0.0, "spin moment of Ce": 0.91}, "volume_above_measured_percent": 0.1}, {"method": "revPBE", "program": "our DFT code", "qualified_as": {"magnetic order": "undecided"}, "caution": "Some of these results are doubtful; see the notes after them.", "values": {"magnetic order": "ferromagnetic", "net spin moment": 1.0, "spin moment of Ce": 0.98}, "volume_above_measured_percent": 25.1, "vCPU_hours": 76, "longest_run": "Our DFT code, revPBE relaxation (96 atoms, 15 k-points, spin-polarised, 11 steps): 60 min on 16 vCPUs (Intel Xeon)"}, {"method": "RPBE", "program": "our DFT code", "qualified_as": {"magnetic order": "undecided"}, "caution": "Some of these results are doubtful; see the notes after them.", "values": {"magnetic order": "ferromagnetic", "net spin moment": 1.0, "spin moment of Ce": 0.98}, "volume_above_measured_percent": 27.6, "vCPU_hours": 105, "longest_run": "Our DFT code, RPBE relaxation (48 atoms, 32 k-points, spin-polarised, 5 steps): 58 min on 32 vCPUs (AMD EPYC)"}], "GGAs with dispersion forces": [{"method": "optB86b-vdW", "program": "VASP 6.6.1", "qualified_as": {"magnetic order": "undecided"}, "values": {"magnetic order": "ferromagnetic", "net spin moment": 1.0, "spin moment of Ce": 0.95}, "volume_above_measured_percent": -0.1}, {"method": "optB88-vdW", "program": "VASP 6.6.1", "qualified_as": {"magnetic order": "undecided"}, "values": {"magnetic order": "ferromagnetic", "net spin moment": 1.0, "spin moment of Ce": 0.96}, "volume_above_measured_percent": 2.1}, {"method": "PBE+D3", "program": "our DFT code", "qualified_as": {"magnetic order": "undecided"}, "caution": "Some of these results are doubtful; see the notes after them.", "values": {"magnetic order": "ferrimagnetic", "net spin moment": 0.5, "spin moment of Ce": 0.95}, "volume_above_measured_percent": 0.4, "vCPU_hours": 39, "longest_run": "Our DFT code, PBE+D3 single point with band energies (48 atoms, 36 k-points, bands at 53 k-points, spin-polarised): 26 min on 16 vCPUs (Intel Xeon)", "notes_on_the_results": {"notes": ["The order that is lowest in the list has no final run to set against this one, so the pattern of the opposed spins is in doubt.", "D3's coefficients change steeply with this crystal's size, which may have given it a false cell, energy, modulus or magnetic order.", "Its ground state is ferrimagnetic by opposed spins, unequal in size or number, on sites that are all alike in the starting structure."]}}, {"method": "rev-vdW-DF2", "program": "VASP 6.6.1", "qualified_as": {"magnetic order": "undecided"}, "values": {"magnetic order": "ferromagnetic", "net spin moment": 1.0, "spin moment of Ce": 0.95}, "volume_above_measured_percent": 0.4}, {"method": "revPBE+D3", "program": "our DFT code", "qualified_as": {"magnetic order": "undecided"}, "caution": "Some of these results are doubtful; see the notes after them.", "values": {"magnetic order": "ferromagnetic", "net spin moment": 1.0, "spin moment of Ce": 0.96}, "volume_above_measured_percent": 2.3, "vCPU_hours": 75, "longest_run": "Our DFT code, revPBE+D3 relaxation (48 atoms, 36 k-points, spin-polarised, 6 steps): 40 min on 32 vCPUs (Intel Xeon)", "notes_on_the_results": {"notes": ["D3's coefficients change steeply with this crystal's size, which may have given it a false cell, energy, modulus or magnetic order."]}}, {"method": "rVV10", "program": "VASP 6.6.1", "qualified_as": {"magnetic order": "undecided"}, "values": {"magnetic order": "ferromagnetic", "net spin moment": 1.0, "spin moment of Ce": 0.95}, "volume_above_measured_percent": 2.3}, {"method": "vdW-DF-cx", "program": "VASP 6.6.1", "qualified_as": {"magnetic order": "undecided"}, "values": {"magnetic order": "ferromagnetic", "net spin moment": 1.0, "spin moment of Ce": 0.94}, "volume_above_measured_percent": -2.2}, {"method": "vdW-DF2", "program": "VASP 6.6.1", "qualified_as": {"net spin moment": "in its own antiferromagnetic order"}, "values": {"magnetic order": "antiferromagnetic", "net spin moment": 0.0, "spin moment of Ce": 0.99}, "volume_above_measured_percent": 15.2}, {"method": "vdW-DF3-opt2", "program": "VASP 6.6.1", "qualified_as": {"net spin moment": "in its own antiferromagnetic order"}, "values": {"magnetic order": "antiferromagnetic", "net spin moment": 0.0, "spin moment of Ce": 0.95}, "volume_above_measured_percent": -1.0}], "meta-GGAs": [{"method": "MS2", "program": "VASP 6.6.1", "qualified_as": {"magnetic order": "undecided", "net spin moment": "in its own antiferromagnetic order"}, "caution": "Some of these results are doubtful; see the notes after them.", "values": {"magnetic order": "antiferromagnetic", "net spin moment": 0.0, "spin moment of Ce": 0.99}, "volume_above_measured_percent": 4.7, "notes_on_the_results": {"notes": ["In our runs on such 4f spins, the parallel order and the best opposed one mostly lie within a few meV, so a difference this large probably comes from another filling of the 4f orbitals. It isn't counted as a coupling of the spins, and the order is in doubt."]}}, {"method": "OFR2", "program": "VASP 6.6.1", "qualified_as": {"magnetic order": "its energy against the other sort of order wasn't established", "net spin moment": "in its own antiferromagnetic order"}, "values": {"magnetic order": "antiferromagnetic", "net spin moment": 0.0, "spin moment of Ce": 0.97}, "volume_above_measured_percent": 1.8}, {"method": "r²SCAN", "program": "our DFT code", "qualified_as": {"magnetic order": "undecided"}, "values": {"magnetic order": "ferromagnetic", "net spin moment": 1.0, "spin moment of Ce": 0.99}, "volume_above_measured_percent": 5.3, "vCPU_hours": 110, "longest_run": "Our DFT code, r²SCAN relaxation (48 atoms, 18 k-points, spin-polarised, 14 steps): 37 min on 32 vCPUs (AMD EPYC)"}, {"method": "r²SCAN", "program": "VASP 6.6.1", "qualified_as": {"magnetic order": "undecided"}, "values": {"magnetic order": "ferromagnetic", "net spin moment": 1.0, "spin moment of Ce": 0.98}, "volume_above_measured_percent": 5.1}, {"method": "r²SCAN+D3", "program": "our DFT code", "qualified_as": {"magnetic order": "undecided"}, "caution": "Some of these results are doubtful; see the notes after them.", "values": {"magnetic order": "ferromagnetic", "net spin moment": 1.0, "spin moment of Ce": 0.99}, "volume_above_measured_percent": 1.1, "vCPU_hours": 185, "longest_run": "Our DFT code, r²SCAN+D3 relaxation (48 atoms, 18 k-points, spin-polarised, 16 steps): 72 min on 32 vCPUs (Intel Xeon)", "notes_on_the_results": {"notes": ["D3's coefficients change steeply with this crystal's size, which may have given it a false cell, energy, modulus or magnetic order."]}}, {"method": "r²SCAN+D4", "program": "our DFT code", "qualified_as": {"magnetic order": "undecided"}, "values": {"magnetic order": "ferromagnetic", "net spin moment": 1.0, "spin moment of Ce": 0.99}, "volume_above_measured_percent": 2.4, "vCPU_hours": 175, "longest_run": "Our DFT code, r²SCAN+D4 relaxation (48 atoms, 36 k-points, spin-polarised, 2 steps): 81 min on 32 vCPUs (AMD EPYC)"}, {"method": "r²SCAN+rVV10", "program": "our DFT code", "qualified_as": {"magnetic order": "undecided"}, "caution": "Some of these results are doubtful; see the notes after them.", "values": {"magnetic order": "ferromagnetic", "net spin moment": 1.0, "spin moment of Ce": 0.99}, "volume_above_measured_percent": 0.2, "vCPU_hours": 205, "longest_run": "Our DFT code, r²SCAN+rVV10 relaxation (48 atoms, 18 k-points, spin-polarised, 16 steps): 52 min on 32 vCPUs (AMD EPYC)", "notes_on_the_results": {"notes": ["The rougher runs and the final ones disagree by far more than their k-points explain, so they probably reached different fillings of the orbitals. So the differences from parallel spins in the list aren't couplings of the spins and aren't counted as such, and the order is in doubt."]}}, {"method": "SCAN", "program": "VASP 6.6.1", "qualified_as": {"magnetic order": "undecided"}, "values": {"magnetic order": "ferromagnetic", "net spin moment": 1.0, "spin moment of Ce": 0.98}, "volume_above_measured_percent": 3.6}], "hybrid functionals": [{"method": "HSE06", "program": "Our DFT code and perhaps", "qualified_as": {"magnetic order": "its energy against the other sort of order wasn't established"}, "values": {"magnetic order": "ferromagnetic", "net spin moment": 1.0, "spin moment of Ce": 0.98}, "volume_above_measured_percent": 9.4, "vCPU_hours": 920, "longest_run": "Our DFT code, HSE06 relaxation, unfinished (48 atoms, 6 k-points, spin-polarised): 10 h on 32 vCPUs (AMD EPYC)"}, {"method": "HSEsol", "program": "Our DFT code and perhaps", "qualified_as": {"magnetic order": "its energy against the other sort of order wasn't established"}, "values": {"magnetic order": "ferromagnetic", "net spin moment": 1.0, "spin moment of Ce": 0.98}, "volume_above_measured_percent": 1.2, "vCPU_hours": 980, "longest_run": "Our DFT code, HSEsol relaxation, unfinished (48 atoms, 6 k-points, spin-polarised): 10 h on 32 vCPUs (AMD EPYC)"}, {"method": "PBE0", "program": "Our DFT code and perhaps", "qualified_as": {"magnetic order": "its energy against the other sort of order wasn't established"}, "values": {"magnetic order": "ferromagnetic", "net spin moment": 1.0, "spin moment of Ce": 0.98}, "volume_above_measured_percent": 8.7, "vCPU_hours": 963, "longest_run": "Our DFT code, PBE0 relaxation, unfinished (48 atoms, 6 k-points, spin-polarised): 10 h on 32 vCPUs (AMD EPYC)"}, {"method": "r²SCAN0", "program": "Our DFT code and perhaps", "qualified_as": {"magnetic order": "its energy against the other sort of order wasn't established"}, "values": {"magnetic order": "ferromagnetic", "net spin moment": 1.0, "spin moment of Ce": 0.99}, "volume_above_measured_percent": 5.2, "vCPU_hours": 798, "longest_run": "Our DFT code, r²SCAN0 relaxation, unfinished (48 atoms, 6 k-points, spin-polarised): 10 h on 32 vCPUs (Intel Xeon)"}, {"method": "r²SCANh", "program": "our DFT code", "qualified_as": {"magnetic order": "its energy against the other sort of order wasn't established"}, "values": {"magnetic order": "ferromagnetic", "net spin moment": 1.0, "spin moment of Ce": 0.99}, "volume_above_measured_percent": 5.3, "vCPU_hours": 341, "longest_run": "Our DFT code, r²SCANh relaxation (48 atoms, 6 k-points, spin-polarised, 5 steps): 1.7 h on 32 vCPUs (AMD EPYC)"}]}, "without_a_value": [{"methods": ["HSE06+D3 in our DFT code", "B3LYP in our DFT code", "BEEF-vdW in VASP", "LAK in VASP", "revTPSS in VASP"], "why": "It gave no result. It was stopped before it finished."}, {"methods": ["r²SCAN in ABINIT"], "why": "Our set-up doesn't run it."}, {"methods": ["r²SCAN-L in VASP"], "why": "It gave no result. The electrons did not reach self-consistency."}, {"methods": ["linear response for U and V", "linear response for U and V in r²SCAN"], "why": "Our set-up doesn't run it: Linear response is set up here to give a U to the d shells of Sc to Cu, Y to Ag and Hf to Au, and this crystal has none of those."}], "notes_on_the_results": {"notes_on_several_methods": [{"methods": ["AM05", "BLYP", "revPBE", "RPBE", "revPBE+D3"], "note": "Its relaxation moved far from the starting structure, so its bonding may differ from the real crystal's."}]}}